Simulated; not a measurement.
{"formula": "KNaTeF6", "space_group": "P312", "property": "band gap", "method": {"name": "HSE06, without phonons or spin–orbit coupling, but for the values that name the coupling", "program": "dft"}, "notes": ["HSE06's band edges were sought on its k-mesh, at points where the ground state's bands lie at or near their edges, and where its own levels pointed to a narrower gap. So a place that symmetry doesn't fix is usually taken from those bands, and is only rough.", "The change that spin–orbit coupling makes to the gap is from HSE06 made self-consistent with it.", "Coordinates of k are in the reciprocal axes of the conventional cell."], "structure": {"cell": {"a": 5.898, "c": 5.419}, "sites": [["K", "1a", 0, 0, 0], ["Na", "1d", "1/3", "2/3", 0.5], ["Te", "1f", "2/3", "1/3", 0.5], ["F", "6l", 0.381, 0.0277, 0.7097]], "relaxed_in": "r²SCAN", "starting_structure": "a calculated one from the Alexandria database"}, "values": {"band_gap_eV": 5.23, "gap_type": "indirect", "valence_top_at": "near k = (0.32, 0.31, 0.04)", "conduction_bottom_at": "A", "least_direct_gap_eV": 5.29, "least_direct_gap_at": "A", "band_gap_with_spin_orbit_eV": 5.09, "least_direct_gap_with_spin_orbit_eV": 5.16}, "ground_state": {"method": "r²SCAN", "program": "dft", "energy_above_hull_meV_per_atom": 97, "band_gap_eV": 4.34, "band_gap_with_spin_orbit_eV": 4.21, "magnetic_order": "none"}, "notes_on_the_results": {"on_the_method": {"known_error": "In our tests on ten ionic halides to which it gave 4 to 6 eV, HSE06 was 1.1 to 2.6 eV narrower than the measured band gap."}}, "run_times": {"this_property": ["HSE06 single point with band energies, 2 runs (9 atoms): 11 s (4×4×4 k-mesh, bands at 1 k-point) and 11 s (3×3×3 k-mesh, bands at 3 k-points) on 16 vCPUs.", "HSE06+SOC single point with band energies (9 atoms, 3×3×3 k-mesh, bands at 3 k-points): 93 s on 16 vCPUs (Intel Xeon).", "Together these used 31 vCPU-minutes."]}}